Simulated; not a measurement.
{"formula": "KAuZrSe3", "space_group": "P2_1/m", "property": "relaxed structure and formation energy", "method": {"name": "r²SCAN+rVV10", "program": "dft"}, "notes": ["A learned potential took the relaxation's first steps, and DFT finished it. No distortion of lower symmetry was looked for, except any that an order of spins or orbitals brings, so the crystal may be unstable against one.", "The values with spin–orbit coupling rest on a further run, with no atom moved. All the others leave it out.", "The hull is built from a list of measured and predicted phases of these elements, in the same method. Most of those were relaxed by a learned potential and then loosely by DFT, which in a few left the potential's cell as it was.", "In our tests the cohesive energies of 22 transition metals missed by 0.4 eV per atom on average, and a compound carries its elements' errors in proportion.", "A label such as Se1 counts that element's sites, in the structure's order.", "The formation energy is relative to bcc K, fcc Au, ω-Zr (lower in r²SCAN+rVV10 than its usual form) and trigonal Se."], "caution": "Some of these results are doubtful; see the notes after them.", "values": {"formation_energy_eV_per_atom": -1.209, "energy_above_hull_meV_per_atom": 7, "cohesive_energy_eV_per_atom": 4.35, "band_gap_eV": 0.52, "gap_is_direct": false, "least_direct_gap_eV": 0.66, "density_g_per_cm3": 6.23, "volume_Å3_per_atom": 25.06, "magnetic_order": "none", "formation_energy_with_spin_orbit_eV_per_atom": -1.207, "band_gap_with_spin_orbit_eV": 0.5, "least_direct_gap_with_spin_orbit_eV": 0.65, "dimensions_of_bonding": 3, "is_polar": false, "nearest_neighbours_Å": {"Au–Se": 2.54, "Zr–Se": 2.65, "K–Se": 3.26}, "neighbours": {"K": "8 Se at 3.26 to 3.93 Å, 3 Au (2 at 3.73 and 1 at 3.94 Å) and 2 K at 3.93 Å", "Au": "4 Se (1 at 2.54, 2 at 2.72 and 1 at 2.81 Å), 2 Au at 2.89 Å and 2 Zr at 3.09 Å [AuSe₄ tetrahedron, uneven bonds, angles 93 to 117°]", "Zr": "6 Se at 2.65 to 2.78 Å and 2 Au at 3.09 Å [ZrSe₆ octahedron, angles 81 to 107°]", "Se1": "1 Au at 2.54 Å, 2 Zr at 2.73 Å and 3 K (2 at 3.34 and 1 at 3.93 Å)", "Se2": "3 Zr (2 at 2.74 and 1 at 2.78 Å) and 2 K at 3.26 Å", "Se3": "1 Zr at 2.65 Å, 3 Au (2 at 2.72 and 1 at 2.81 Å) and 3 K (2 at 3.31 and 1 at 3.60 Å)"}, "shortest_distances_of_other_pairs_Å": {"Zr–Zr": 3.93}, "lowest_mixture_of_other_formulas": [{"formula": "KZr2Se6", "space_group": "Immm", "share_of_atoms": 0.5, "formation_energy_eV_per_atom": -1.372, "structure_is_by_analogy": true}, {"formula": "K2ZrSe3", "space_group": "C2/m", "share_of_atoms": 0.333, "formation_energy_eV_per_atom": -1.59, "structure_is_by_analogy": true}, {"formula": "Au", "share_of_atoms": 0.167}], "energy_above_that_mixture_meV_per_atom": 7}, "structure": {"cell": {"a": 8.162, "b": 3.931, "c": 9.975, "beta": 110.01}, "sites": [["K", "2e", 0.2517, 0.25, 0.2874], ["Au", "2e", 0.0758, 0.25, 0.6097], ["Zr", "2e", 0.6937, 0.25, 0.1661], ["Se", "2e", 0.0918, 0.25, 0.8684], ["Se", "2e", 0.5521, 0.25, 0.8703], ["Se", "2e", 0.721, 0.25, 0.4387]], "relaxed_in": "r²SCAN+rVV10", "before_relaxation": {"source": "a calculated one from the Alexandria database", "space_group": "P2_1/m", "cell": {"a": 8.42, "b": 3.977, "c": 10.148, "beta": 110.76}, "sites": [["K", "2e", 0.2466, 0.25, 0.2809], ["Au", "2e", 0.0806, 0.25, 0.6095], ["Zr", "2e", 0.6915, 0.25, 0.1673], ["Se", "2e", 0.1007, 0.25, 0.8681], ["Se", "2e", 0.5493, 0.25, 0.8712], ["Se", "2e", 0.7252, 0.25, 0.439]]}}, "notes_on_the_results": {"notes": ["With a gap as narrow as this crystal's, r²SCAN+rVV10 can put the wrong valley lowest, as it does in Ge.", "Through its 4 Se, Au shares edges with 2 Au and 2 Zr, and corners with 2 Au (Au–Se–Au 93°) and 1 Zr. Through its 6 Se, Zr shares edges with 2 Au and 4 Zr, and a corner with 1 Au. That count leaves out K.", "Another structure of this formula, one from OQMD in space group Pnma, is level with the crystal, and has nearly the same volume.", "No moments survive from a start with parallel spins.", "The band gap is indirect, from Γ to the zone-boundary point k = (0, 0, 0.5). The least direct gap lies at a point near k = (0.01, 0, −0.26). Here k is in the reciprocal axes of the conventional cell.", "At its size, the gap in r²SCAN+rVV10 is typically 20 to 40% too narrow, by our tests, and can be under half the real one."], "on_the_method": {"known_error": "On compounds with a large volume per atom in our tests, it missed measured formation enthalpies by 0.06 eV per atom and volumes by 1.7% on average. Its competing phases and elements may have used any of our builds. Put on one zero, their energies agreed within 0.13 meV per atom in nine of ten, but about one magnetic run in fifty ended in another state."}}, "run_times": {"relaxation_and_ground_state": ["The learned potential PET-MAD, first guess at the structure, which DFT may not use (12 atoms): 17 s on 4 vCPUs (Intel Xeon).", "r²SCAN+rVV10 single point, 2 runs (12 atoms): 9 s (48 k-points) and 14 s (32 k-points, spin-polarised) on 4 vCPUs (Intel Xeon).", "r²SCAN+rVV10 single point, 2 runs (12 atoms): 9 s (144 k-points) and 10 s (140 k-points) on 16 vCPUs (Intel Xeon).", "r²SCAN+rVV10 relaxation (12 atoms, 60 k-points, 8 steps): 19 s on 16 vCPUs (Intel Xeon).", "r²SCAN+rVV10 single point with band energies, 2 runs (12 atoms, 80 k-points): 12 s (bands at 30 k-points) and 25 s (bands at 141 k-points) on 16 vCPUs (Intel Xeon).", "r²SCAN+rVV10+SOC single point with band energies (12 atoms, 48 k-points, bands at 14 k-points): 28 s on 16 vCPUs (Intel Xeon).", "Together these used 30 vCPU-minutes."]}}